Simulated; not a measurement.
{"material": "amorphous SiO₂/largely crystalline HfO₂ with an oxide layer of W, at 3.6×10¹⁴ cations/cm²", "family": "thinner and thicker dipole layers between amorphous silica and largely crystalline hafnia", "design": {"dopant": "W", "codopant": null, "share": 50, "cations": 4}, "added_cations_1e14_per_cm2": {"W": 3.63}, "method": "Learned potentials made this structure. NEP89 quenched the two films, and PET-MAD relaxed them, and then, with every mass set to 25 u, melted the middle of the stack at 5000 K, held it at 3200 K for 4.5 ps, cooled it to 1400 K in 9 ps and then to 100 K, and relaxed it. r²SCAN at 500 eV (PAW, Γ point, dipole correction) then relaxed it for up to 12 steps, towards 0.12 eV/Å. Atoms tagged 0 stayed where the potentials put them, and those tagged 2 moved as one body. The undoped stacks' and crystalline oxides' values were calculated beforehand in the DFT code, with the same PAW files. A threshold shift is the vacuum step of a blank, which is the same stack with a layer of HfO₂, less this stack's. The blank's layer has as many cations as this one. What HSE06 adds to the blank is taken from a blank with eight. No cell was tested for whether bonds still join the silica to the hafnia.", "check_against_measurements": "At this dose the method failed its check. With La, Al and Y, mean shifts from the blank were 0.165 V off, where predicting no shift gives 0.166, though the three came out in the measured order. From the stack with no layer, which wasn't the check's zero, they were 0.05 V off. The measured values were interpolated or scaled from other doses, and the other elements and quantities are unchecked at this one. No measured shift was compared for W.", "limits": "There is no silicon channel, gate metal or fixed charge, and the layer was put at the interface by hand. The potentials have no explicit long-range electrostatics. PET-MAD's energies favour large dipoles more than r²SCAN's do, so it probably exaggerates differences between layers. The slab's free faces can set its gap. The melt's height is fixed by an assumed volume for each oxide, which the added thickness mostly repeats.", "note": "This is one small glass. Its step scatters from glass to glass by 0.6 to 1.2 V, depending on the layer, so only the mean of many is a prediction. A state's shares are as the DFT code divides it among the atoms, and another division would give other shares.", "zero_of_the_shifts": "The blank only adds HfO₂ to HfO₂, which should shift nothing, yet its vacuum step lies 0.21 ± 0.05 V from that of the stack with no layer, for an unknown cause. So the zero of these shifts is unsure by about that much, and those from the blank were mostly more negative than the measured ones. This layer's mean shift is negative from the blank and positive from the stack with no layer, so the calculation doesn't show which way it moves a threshold.", "threshold_shift_of_all_cells_V": {"mean": -0.189, "standard_error": 0.075, "cells": 126, "mean_from_the_stack_with_no_layer": 0.023}, "r2SCAN": {"vacuum_step_hafnia_less_silica_eV": -0.863, "slab_gap_eV": 3.017, "highest_filled_state_shares": {"Si": 0.0, "O": 0.95, "Hf": 0.05, "W": 0.0}, "lowest_empty_state_shares": {"Si": 0.01, "O": 0.39, "Hf": 0.04, "W": 0.56}, "threshold_shift_V": -0.484, "largest_force_left_eV_per_angstrom": 0.113, "dopants": {"W": {"effective_coordination_number": 4.91, "oxygen_bond_angstrom": 1.857, "share_of_its_oxygens_on_Si": 0.1, "share_of_its_oxygens_on_Hf": 0.8}}, "Si_O_Si_bridges": 47, "oxygens_on_one_Si": 2, "O_O_bonds": 0}, "structure_from_the_learned_potentials": {"cell_angstrom": [10.5, 10.5, 29.0], "elements": "Si O Si O O Si Si O Si O O O O Si O Si O O O O Si O Si O O Si Si Si O O O O Si O O Si O O O Si O O O Si O Si O O O O O O O Si Si O O O O O O O Si Si Si O Si O O Si O O Hf Hf Hf Hf Hf O O O Hf Hf O Hf Hf O O O O O O Hf O O O O O O Hf Hf O Hf O O O O O O Hf O O O Hf O Hf O Hf Hf O O O O O Hf O Hf O O O O O Hf Hf O Hf Hf O O O O O O O O O O W O W W O W O O O O O O O O", "tags": "1111001010010000000001011110000101010010101000101011001100011111111100112221222221112211211212121111121211121212221211212212121212211221211121221111111111111111", "positions_angstrom": [[7.061, 4.752, 9.275], [5.031, 2.479, 12.055], [1.182, 1.997, 11.2], [10.338, 1.521, 11.906], [0.617, 8.298, 5.941], [5.634, 7.336, 8.621], [5.394, 4.036, 11.631], [6.863, 6.361, 9.071], [10.053, 9.344, 12.481], [8.092, 10.269, 8.017], [0.619, 5.64, 6.076], [4.957, 8.099, 9.894], [3.835, 1.949, 5.45], [0.667, 4.243, 6.907], [4.625, 6.351, 7.795], [8.202, 0.136, 6.422], [4.425, 3.103, 7.692], [7.179, 9.641, 5.611], [0.771, 4.534, 8.505], [8.822, 2.155, 8.651], [4.677, 1.736, 8.53], [5.741, 4.124, 10.024], [8.435, 2.931, 7.284], [2.524, 9.258, 9.892], [6.714, 4.621, 12.407], [3.032, 6.089, 11.635], [3.995, 1.362, 11.436], [1.352, 7.004, 6.537], [7.817, 1.752, 6.3], [5.42, 7.312, 5.449], [9.778, 3.491, 6.584], [0.122, 9.397, 10.921], [3.579, 0.453, 6.093], [8.052, 2.53, 12.323], [2.006, 3.444, 6.474], [3.816, 8.843, 10.79], [9.753, 10.49, 5.942], [1.272, 7.04, 8.17], [3.369, 7.674, 11.855], [5.799, 8.831, 6.015], [4.355, 10.25, 11.492], [2.869, 7.014, 5.988], [1.2, 1.106, 9.836], [7.788, 0.97, 9.065], [6.238, 1.427, 8.854], [0.658, 9.84, 6.438], [8.265, 4.419, 10.333], [2.009, 0.063, 5.884], [0.157, 6.029, 10.502], [0.725, 9.852, 8.047], [8.083, 0.59, 10.572], [0.692, 6.973, 14.552], [3.978, 0.544, 7.671], [3.627, 3.347, 6.296], [0.444, 4.986, 11.729], [1.028, 3.599, 11.088], [5.976, 8.555, 7.608], [4.214, 4.76, 5.697], [7.401, 4.099, 7.807], [1.722, 5.63, 12.533], [9.372, 7.926, 13.022], [3.868, 1.821, 9.9], [8.179, 4.104, 11.942], [1.231, 5.879, 9.29], [8.776, 1.169, 11.913], [4.213, 5.06, 11.995], [1.095, 9.991, 9.649], [9.563, 4.73, 12.555], [4.566, 9.791, 5.532], [4.319, 6.324, 6.193], [2.512, 1.612, 12.062], [2.667, 5.852, 10.054], [6.9, 4.336, 22.019], [9.487, 2.583, 23.118], [4.237, 9.585, 23.11], [7.69, 4.305, 17.113], [9.49, 9.583, 23.115], [8.34, 0.836, 23.543], [5.491, 6.084, 21.535], [2.769, 6.085, 21.73], [1.653, 4.336, 22.022], [2.693, 4.154, 18.253], [1.427, 4.132, 19.858], [0.112, 2.663, 19.445], [9.486, 6.082, 23.117], [5.531, 4.339, 23.494], [8.919, 9.127, 18.443], [7.661, 6.148, 18.185], [0.281, 7.838, 23.484], [9.416, 3.527, 18.067], [5.612, 7.299, 16.785], [1.654, 7.836, 22.014], [7.95, 8.408, 15.599], [8.339, 4.336, 23.546], [6.917, 2.424, 17.788], [0.28, 4.331, 23.491], [2.642, 7.903, 16.429], [9.751, 0.81, 16.641], [2.107, 6.072, 15.575], [2.734, 0.76, 18.229], [1.722, 6.093, 17.757], [6.902, 7.831, 22.015], [8.568, 3.406, 15.6], [2.766, 2.588, 21.734], [9.42, 0.96, 19.467], [0.693, 9.795, 13.601], [1.325, 2.471, 17.8], [0.242, 2.578, 21.536], [5.39, 2.664, 19.296], [8.021, 6.082, 21.724], [6.414, 7.903, 19.696], [5.488, 2.594, 21.534], [6.904, 0.836, 22.016], [2.766, 9.587, 21.722], [0.052, 9.664, 19.458], [5.53, 0.837, 23.483], [8.015, 0.746, 18.062], [5.41, 9.748, 19.448], [8.34, 7.829, 23.543], [3.977, 6.303, 14.619], [8.016, 2.588, 21.729], [3.09, 7.84, 23.541], [6.733, 4.235, 19.929], [4.237, 2.587, 23.12], [6.531, 9.878, 17.721], [1.651, 0.836, 22.016], [5.687, 4.756, 17.588], [3.09, 0.834, 23.541], [3.847, 2.465, 17.844], [0.239, 9.587, 21.53], [5.531, 7.836, 23.487], [5.737, 5.904, 19.352], [10.345, 2.97, 16.145], [3.09, 4.339, 23.551], [4.239, 6.086, 23.12], [7.49, 8.019, 17.509], [5.489, 9.582, 21.527], [3.885, 6.948, 18.968], [3.559, 4.844, 16.503], [4.168, 4.347, 19.586], [0.246, 6.081, 21.537], [1.432, 0.87, 19.841], [0.28, 0.831, 23.49], [8.013, 9.583, 21.733], [0.317, 1.717, 14.576], [1.371, 7.977, 19.821], [5.126, 5.786, 15.949], [1.067, 4.391, 15.692], [0.549, 0.096, 15.342], [9.478, 7.534, 14.894], [2.139, 0.37, 16.031], [2.472, 7.813, 18.242], [6.756, 0.828, 19.832], [10.359, 8.892, 15.865], [8.779, 10.336, 12.822], [6.542, 5.033, 15.245], [3.732, 9.39, 18.364], [9.03, 6.087, 15.778], [1.341, 9.554, 17.987], [4.223, 0.923, 19.667]]}, "structure_after_r2SCAN": {"cell_angstrom": [10.5, 10.5, 29.0], "elements": "Si O Si O O Si Si O Si O O O O Si O Si O O O O Si O Si O O Si Si Si O O O O Si O O Si O O O Si O O O Si O Si O O O O O O O Si Si O O O O O O O Si Si Si O Si O O Si O O Hf Hf Hf Hf Hf O O O Hf Hf O Hf Hf O O O O O O Hf O O O O O O Hf Hf O Hf O O O O O O Hf O O O Hf O Hf O Hf Hf O O O O O Hf O Hf O O O O O Hf Hf O Hf Hf O O O O O O O O O O W O W W O W O O O O O O O O", "tags": "1111001010010000000001011110000101010010101000101011001100011111111100112221222221112211211212121111121211121212221211212212121212211221211121221111111111111111", "positions_angstrom": [[7.073, 4.75, 9.276], [5.041, 2.468, 12.054], [1.202, 1.992, 11.173], [10.348, 1.517, 11.853], [0.617, 8.298, 5.941], [5.634, 7.336, 8.621], [5.415, 4.012, 11.61], [6.863, 6.361, 9.071], [10.142, 9.314, 12.41], [8.092, 10.269, 8.017], [0.619, 5.64, 6.076], [4.978, 8.101, 9.896], [3.835, 1.949, 5.45], [0.667, 4.243, 6.907], [4.625, 6.351, 7.795], [8.202, 0.136, 6.422], [4.425, 3.103, 7.692], [7.179, 9.641, 5.611], [0.771, 4.534, 8.505], [8.822, 2.155, 8.651], [4.677, 1.736, 8.53], [5.76, 4.098, 10.006], [8.435, 2.931, 7.284], [2.56, 9.264, 9.872], [6.732, 4.589, 12.386], [3.058, 6.074, 11.584], [4.004, 1.353, 11.439], [1.352, 7.004, 6.537], [7.817, 1.752, 6.3], [5.42, 7.312, 5.449], [9.778, 3.491, 6.584], [0.139, 9.389, 10.837], [3.579, 0.453, 6.093], [8.076, 2.496, 12.32], [2.006, 3.444, 6.474], [3.834, 8.841, 10.787], [9.753, 10.49, 5.942], [1.272, 7.04, 8.17], [3.377, 7.656, 11.829], [5.799, 8.831, 6.015], [4.366, 10.242, 11.5], [2.869, 7.014, 5.988], [1.243, 1.109, 9.808], [7.788, 0.97, 9.065], [6.238, 1.427, 8.854], [0.658, 9.84, 6.438], [8.279, 4.405, 10.326], [2.009, 0.063, 5.884], [0.176, 6.028, 10.499], [0.725, 9.852, 8.047], [8.077, 0.575, 10.57], [0.977, 6.966, 14.449], [3.978, 0.544, 7.671], [3.627, 3.347, 6.296], [0.466, 4.967, 11.709], [1.042, 3.591, 11.051], [5.976, 8.555, 7.608], [4.214, 4.76, 5.697], [7.401, 4.099, 7.807], [1.77, 5.587, 12.489], [9.553, 7.856, 12.918], [3.878, 1.814, 9.903], [8.202, 4.071, 11.936], [1.237, 5.877, 9.28], [8.801, 1.132, 11.905], [4.235, 5.045, 11.933], [1.132, 9.996, 9.624], [9.587, 4.711, 12.538], [4.566, 9.791, 5.532], [4.319, 6.324, 6.193], [2.52, 1.608, 12.049], [2.687, 5.85, 10.009], [7.266, 4.226, 21.848], [9.853, 2.473, 22.946], [4.603, 9.476, 22.939], [8.031, 4.198, 17.031], [9.856, 9.473, 22.944], [8.706, 0.727, 23.372], [5.857, 5.974, 21.363], [3.135, 5.975, 21.559], [2.019, 4.226, 21.85], [3.042, 4.073, 18.085], [1.784, 4.035, 19.69], [0.477, 2.567, 19.283], [9.852, 5.972, 22.946], [5.897, 4.229, 23.323], [9.269, 9.015, 18.315], [7.969, 6.035, 18.077], [0.647, 7.728, 23.312], [9.764, 3.458, 17.942], [5.966, 7.227, 16.656], [2.02, 7.727, 21.842], [8.278, 8.443, 15.474], [8.705, 4.226, 23.374], [7.253, 2.314, 17.638], [0.646, 4.222, 23.32], [2.997, 7.847, 16.267], [10.066, 0.758, 16.521], [2.437, 6.047, 15.41], [3.087, 0.663, 18.049], [2.025, 6.041, 17.592], [7.268, 7.721, 21.844], [8.916, 3.397, 15.474], [3.132, 2.478, 21.562], [9.779, 0.865, 19.306], [0.834, 9.763, 13.46], [1.67, 2.398, 17.623], [0.608, 2.468, 21.364], [5.725, 2.566, 19.134], [8.387, 5.972, 21.552], [6.763, 7.804, 19.528], [5.854, 2.484, 21.363], [7.27, 0.726, 21.844], [3.132, 9.477, 21.551], [0.406, 9.576, 19.301], [5.896, 0.728, 23.311], [8.347, 0.635, 17.929], [5.754, 9.639, 19.278], [8.706, 7.719, 23.372], [4.325, 6.254, 14.472], [8.382, 2.478, 21.558], [3.456, 7.73, 23.369], [7.081, 4.12, 19.745], [4.603, 2.478, 22.949], [6.883, 9.762, 17.573], [2.017, 0.726, 21.845], [6.015, 4.66, 17.409], [3.456, 0.724, 23.37], [4.186, 2.386, 17.683], [0.605, 9.477, 21.359], [5.897, 7.726, 23.315], [6.073, 5.806, 19.195], [10.697, 2.937, 15.999], [3.456, 4.229, 23.38], [4.605, 5.977, 22.948], [7.854, 7.906, 17.379], [5.855, 9.472, 21.356], [4.224, 6.849, 18.799], [3.883, 4.819, 16.358], [4.517, 4.251, 19.419], [0.612, 5.971, 21.365], [1.796, 0.774, 19.666], [0.646, 0.721, 23.318], [8.379, 9.473, 21.562], [0.631, 1.67, 14.452], [1.728, 7.885, 19.66], [5.476, 5.724, 15.797], [1.394, 4.367, 15.542], [0.828, 0.041, 15.232], [9.763, 7.506, 14.796], [2.455, 0.297, 15.854], [2.809, 7.72, 18.076], [7.11, 0.707, 19.677], [10.687, 8.837, 15.773], [8.864, 10.286, 12.794], [6.903, 5.015, 15.085], [4.078, 9.3, 18.193], [9.345, 6.112, 15.779], [1.679, 9.464, 17.82], [4.577, 0.823, 19.482]]}, "run_times": ["melt and quench of 2 cells with the learned potential PET-MAD, 64 runs (160 atoms): 2,167 to 4,503 s each on 4 vCPUs (AMD EPYC, Intel Xeon).", "r²SCAN relaxation, 128 runs (160 atoms): 120 to 863 s each on 16 vCPUs (AMD EPYC, Intel Xeon).", "HSE06 single point, 4 runs (160 atoms): 440 to 1,287 s each on 16 vCPUs (AMD EPYC, Intel Xeon)."]}